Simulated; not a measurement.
{"formula": "ReFeP", "space_group": "Pnma", "property": "surface energy and work function", "of": {"face": "(2 1 0)", "termination": "P, with Re at 0.22 Å beneath it as cut"}, "method": {"name": "r²SCAN on a slab", "program": "dft", "known_error": "In our r²SCAN tests, work functions were 0.2 eV too low on average and up to 0.7 (37 faces of 16 crystals), and five elements' mean surface energies within 21% of measurement; compounds' are untested."}, "notes": ["The slab has no spin, so any moment that Fe would take up at the face is left out.", "The surface stress is rough: in our test on one face of a metal, it went from 0.8 to 1.9 N/m with the mesh and the thickness.", "The slab is bare and stoichiometric. A learned potential (PET-OMat) chose its cut and starting positions, from which r²SCAN relaxed it. A reconstruction may have been missed, and no other thickness was tried.", "The values leave out spin–orbit coupling.", "The remaining notes are on the crystal's structure and ground state.", "r²SCAN puts the magnetic metals Cr, Fe and Co too low in energy beside many of their compounds, so one that has been made can seem unstable, most of all where that element is among its competing phases."], "structure": {"cell": {"a": 5.712, "b": 3.745, "c": 6.518}, "sites": [["Re", "4c", 0.0325, 0.25, 0.1648], ["Fe", "4c", 0.1389, 0.25, 0.568], ["P", "4c", 0.2666, 0.25, 0.8787]], "relaxed_in": "r²SCAN", "starting_structure": "a calculated one from the Materials Cloud three-dimensional crystals database, as copied in the data set Massive Atomic Diversity", "slab": {"atoms": 60, "thickness_A": 11.4, "surface_cell": {"a": 6.52, "b": 9.42, "gamma": 90.0}}}, "values": {"surface_energy_J_per_m2": 2.41, "work_function_eV": 4.74, "tensile_surface_stress_averaged_over_directions_N_per_m": 2.9, "outer_atoms_move_out_from_slab_middle_A": {"P": -0.04}}, "ground_state": {"method": "r²SCAN", "program": "dft", "energy_above_hull_meV_per_atom": 51, "magnetic_order": "none"}, "notes_on_the_results": {"notes": ["The cut breaks 19.5 Re–Fe (2.71 to 2.74 Å), 13.0 Fe–P (2.15 to 2.31 Å), 13.0 Re–P (2.55 to 2.60 Å), 9.8 Re–Re (2.87 to 3.06 Å) and 3.3 Fe–Fe (2.61 Å) bonds per nm², for the two new faces together."]}, "run_times": {"this_property": ["The learned potential PET-OMat, first guess at the structure, which DFT may not use (12 atoms): 16 s on 4 vCPUs (AMD EPYC).", "The learned potential PET-OMat, screening and relaxations of candidate slabs, 3 runs (at most 112 atoms): from 45 s (1 face) to 4.8 min (13 faces) on 16 vCPUs (AMD EPYC), summing to 6.4 min.", "r²SCAN relaxation in a fixed cell, 3 runs (cell with vacuum, 6 steps): from 28 s (24 atoms, 70 k-points) to 78 s (60 atoms, 24 k-points) on 16 vCPUs, summing to 2.4 min.", "r²SCAN single point, 6 runs: from 10 s (12 atoms, 1,500 k-points) to 93 s (60 atoms, 54 k-points, cell with vacuum) on 16 vCPUs, summing to 3.2 min.", "Together these used 3.2 vCPU-hours.", "These runs were for 3 cuts of its faces together."]}}